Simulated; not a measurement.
{"material": "amorphous SiO₂/largely crystalline HfO₂ with an oxide layer of 75% La and 25% Lu", "family": "dipole layers between amorphous silica and largely crystalline hafnia", "design": {"dopant": "Lu", "codopant": "La", "share": 75}, "added_cations_1e14_per_cm2": {"La": 5.44, "Lu": 1.81}, "method": "Learned potentials made this structure. NEP89 quenched the two films, and PET-MAD relaxed them, and then, with every mass set to 25 u, melted the middle of the stack at 5000 K, held it at 3200 K for 4.5 ps, cooled it to 1400 K in 9 ps and then to 100 K, and relaxed it. r²SCAN at 500 eV (PAW, Γ point, dipole correction) then relaxed it for up to 12 steps, towards 0.12 eV/Å. Atoms tagged 0 stayed where the potentials put them, and those tagged 2 moved as one body. The undoped stacks' and crystalline oxides' values were calculated beforehand in the DFT code, with the same PAW files. A threshold shift is the vacuum step of a blank, which is the same stack with a layer of HfO₂, less this stack's.", "check_against_measurements": "This method missed its check: for six elements, differences between mean shifts were 0.32 V off, where 0.25 was allowed and predicting no change gives 0.44. That supports a large change's direction, and not its size. The other quantities are unchecked. No measured shift was compared for Lu.", "limits": "There is no silicon channel, gate metal or fixed charge, and the layer was put at the interface by hand. The potentials have no explicit long-range electrostatics. PET-MAD's energies favour large dipoles more than r²SCAN's do, so it probably exaggerates differences between layers. The slab's free faces can set its gap. The melt's height is fixed by an assumed volume for each oxide, which the added thickness mostly repeats.", "note": "This is one small glass. Its step scatters from glass to glass by 0.6 to 1.2 V, depending on the layer, so only the mean of many is a prediction. A state's shares are as the DFT code divides it among the atoms, and another division would give other shares.", "zero_of_the_shifts": "The blank only adds HfO₂ to HfO₂, which should shift nothing, yet its vacuum step lies 0.26 ± 0.05 V from that of the stack with no layer, for an unknown cause. So the zero of these shifts is unsure by about that much, and those from the blank were mostly more negative than the measured ones.", "threshold_shift_of_all_cells_V": {"mean": -0.518, "standard_error": 0.065, "cells": 128, "mean_from_the_stack_with_no_layer": -0.254}, "r2SCAN": {"vacuum_step_hafnia_less_silica_eV": -0.229, "slab_gap_eV": 4.049, "highest_filled_state_shares": {"Si": 0.0, "O": 0.96, "Hf": 0.04, "Lu": 0.0, "La": 0.0}, "lowest_empty_state_shares": {"Si": 0.03, "O": 0.43, "Hf": 0.37, "Lu": 0.01, "La": 0.16}, "threshold_shift_V": -0.622, "largest_force_left_eV_per_angstrom": 0.092, "dopants": {"La": {"effective_coordination_number": 6.08, "oxygen_bond_angstrom": 2.478, "share_of_its_oxygens_on_Si": 0.21, "share_of_its_oxygens_on_Hf": 0.82}, "Lu": {"effective_coordination_number": 4.3, "oxygen_bond_angstrom": 2.136, "share_of_its_oxygens_on_Si": 0.38, "share_of_its_oxygens_on_Hf": 0.62}}, "Si_O_Si_bridges": 45, "oxygens_on_one_Si": 6, "O_O_bonds": 0}, "structure_from_the_learned_potentials": {"cell_angstrom": [10.5, 10.5, 29.0], "elements": "Si O Si O O O O O O Si O O O O Si Si O Si O Si O O O O Si O Si Si O O Si O O Si Si Si O O O Si O Si O O O Si Si Si Si O O O O O O O O O O O Si Si O O Si O O Si O O O O O O O Hf Hf O O Hf O O O Hf O O Hf O Hf O O Hf O Hf O O Hf Hf O O Hf O O Hf O O O O Hf Hf Hf O O O O O Hf O Hf O O O O O O O O Hf Hf O O O Hf Hf Hf O O O O O O Hf Hf O O Lu La O O O O O O La La Lu La La O O O La O O", "tags": "00010100001101010001111001111001111101100101001000011001000111011110001111212111112121212121211111221211212122221112212222211211122122121222122211111111111111111111", "positions_angstrom": [[9.522, 5.212, 6.256], [1.116, 10.161, 7.466], [8.882, 2.516, 6.249], [1.742, 10.171, 11.625], [2.77, 6.05, 5.423], [9.611, 0.492, 12.715], [8.828, 3.955, 5.472], [6.67, 3.954, 8.822], [2.35, 8.626, 5.541], [1.227, 9.735, 5.877], [1.382, 8.098, 9.943], [9.71, 5.598, 12.464], [7.623, 1.512, 5.982], [4.577, 8.333, 9.867], [9.323, 7.994, 6.196], [3.333, 4.438, 9.006], [2.025, 3.406, 5.161], [4.542, 7.228, 8.706], [2.175, 1.933, 7.212], [2.95, 0.519, 10.913], [8.664, 1.201, 10.361], [0.804, 1.816, 9.389], [2.68, 2.057, 11.31], [5.944, 7.46, 7.888], [6.15, 8.318, 6.508], [4.282, 10.322, 11.53], [8.567, 10.154, 13.689], [10.383, 8.052, 9.236], [2.872, 0.328, 9.307], [8.635, 5.38, 7.623], [1.447, 2.0, 5.754], [7.448, 9.299, 10.435], [6.032, 2.162, 10.773], [7.295, 8.236, 11.655], [8.993, 5.822, 11.041], [1.401, 2.786, 10.573], [1.71, 0.561, 5.034], [4.23, 3.141, 9.222], [5.775, 8.28, 12.222], [3.375, 7.465, 5.992], [9.518, 6.581, 5.413], [9.267, 1.792, 11.751], [7.717, 8.217, 6.088], [4.169, 5.792, 9.395], [3.365, 7.484, 7.617], [2.111, 4.739, 6.137], [1.595, 8.555, 11.499], [8.258, 4.146, 8.599], [6.875, 0.624, 7.148], [3.033, 4.495, 7.433], [9.944, 7.774, 7.702], [7.166, 0.342, 13.886], [0.151, 2.721, 11.615], [5.924, 9.937, 6.6], [8.842, 2.826, 7.847], [9.871, 9.53, 9.646], [4.935, 7.755, 5.536], [0.576, 4.932, 6.636], [10.242, 9.147, 5.507], [3.106, 7.947, 11.985], [8.457, 10.29, 9.585], [5.775, 2.662, 9.296], [5.98, 1.523, 8.14], [9.734, 6.874, 10.084], [4.464, 8.698, 11.416], [8.827, 4.486, 10.106], [7.595, 6.668, 11.374], [1.67, 0.915, 8.364], [10.326, 1.927, 5.877], [8.086, 10.448, 7.993], [1.977, 4.189, 9.955], [0.7, 8.046, 12.713], [4.702, 0.849, 20.269], [2.584, 7.087, 15.3], [1.373, 4.624, 23.962], [3.27, 3.395, 14.874], [8.378, 6.07, 22.432], [9.487, 9.717, 14.963], [8.405, 5.692, 20.121], [10.176, 4.702, 19.804], [10.124, 0.831, 17.86], [8.369, 8.449, 18.709], [6.621, 2.234, 21.956], [10.093, 1.468, 19.78], [1.366, 2.181, 23.899], [6.428, 1.978, 18.431], [3.122, 3.477, 23.538], [1.376, 5.709, 20.302], [6.623, 3.484, 23.542], [1.418, 0.803, 20.328], [4.876, 9.875, 23.958], [1.075, 2.593, 17.101], [10.12, 7.476, 21.941], [3.084, 1.843, 19.74], [3.625, 9.564, 15.682], [1.753, 4.376, 16.524], [8.09, 2.092, 17.261], [4.2, 7.86, 16.639], [6.626, 10.204, 22.145], [8.379, 9.882, 23.956], [6.078, 4.676, 15.73], [3.126, 4.948, 22.146], [4.119, 1.649, 14.445], [9.235, 9.318, 17.055], [10.123, 10.203, 22.135], [4.996, 5.97, 20.294], [3.121, 2.227, 21.951], [4.468, 3.579, 16.48], [4.876, 0.818, 22.436], [10.126, 8.73, 23.524], [1.374, 0.815, 22.424], [10.115, 2.23, 21.945], [3.84, 3.695, 19.448], [4.93, 4.232, 14.021], [6.928, 2.661, 15.772], [8.374, 2.188, 23.908], [4.876, 6.066, 22.435], [8.886, 3.116, 19.216], [3.127, 8.729, 23.529], [6.636, 7.482, 21.95], [3.13, 7.475, 21.946], [3.128, 10.2, 22.138], [4.87, 4.627, 23.966], [2.783, 1.496, 17.792], [0.656, 8.506, 16.795], [1.376, 7.434, 23.894], [5.187, 9.107, 17.831], [1.199, 6.478, 16.676], [8.232, 6.511, 18.134], [8.386, 7.438, 23.907], [6.625, 4.954, 22.153], [7.844, 5.099, 14.695], [8.374, 0.822, 22.43], [1.375, 6.061, 22.428], [3.262, 5.56, 19.591], [4.869, 2.184, 23.912], [8.41, 0.627, 20.326], [4.881, 7.434, 23.905], [8.375, 4.632, 23.963], [10.125, 4.948, 22.142], [10.132, 5.788, 18.074], [6.631, 8.732, 23.534], [10.121, 3.478, 23.534], [1.377, 9.875, 23.949], [8.357, 2.758, 12.636], [8.787, 6.87, 14.306], [4.961, 1.01, 16.568], [9.713, 3.058, 16.406], [1.897, 4.286, 13.622], [1.514, 1.848, 15.283], [0.162, 6.114, 14.944], [0.934, 3.127, 19.198], [8.263, 8.643, 12.93], [1.631, 10.013, 14.931], [6.547, 9.956, 19.492], [1.796, 6.337, 13.515], [6.396, 3.832, 19.81], [9.98, 3.76, 14.171], [7.69, 0.134, 17.04], [2.97, 6.689, 17.919], [6.954, 5.036, 17.717], [6.023, 2.234, 13.039], [5.49, 6.63, 15.906], [8.535, 7.492, 16.353]]}, "structure_after_r2SCAN": {"cell_angstrom": [10.5, 10.5, 29.0], "elements": "Si O Si O O O O O O Si O O O O Si Si O Si O Si O O O O Si O Si Si O O Si O O Si Si Si O O O Si O Si O O O Si Si Si Si O O O O O O O O O O O Si Si O O Si O O Si O O O O O O O Hf Hf O O Hf O O O Hf O O Hf O Hf O O Hf O Hf O O Hf Hf O O Hf O O Hf O O O O Hf Hf Hf O O O O O Hf O Hf O O O O O O O O Hf Hf O O O Hf Hf Hf O O O O O O Hf Hf O O Lu La O O O O O O La La Lu La La O O O La O O", "tags": "00010100001101010001111001111001111101100101001000011001000111011110001111212111112121212121211111221211212122221112212222211211122122121222122211111111111111111111", "positions_angstrom": [[9.522, 5.212, 6.256], [1.116, 10.161, 7.466], [8.882, 2.516, 6.249], [1.746, 10.208, 11.566], [2.77, 6.05, 5.423], [9.563, 0.388, 12.63], [8.828, 3.955, 5.472], [6.67, 3.954, 8.822], [2.35, 8.626, 5.541], [1.227, 9.735, 5.877], [1.416, 8.133, 9.867], [9.669, 5.602, 12.406], [7.623, 1.512, 5.982], [4.576, 8.368, 9.823], [9.323, 7.994, 6.196], [3.322, 4.439, 9.013], [2.025, 3.406, 5.161], [4.542, 7.228, 8.706], [2.175, 1.933, 7.212], [2.978, 0.548, 10.889], [8.639, 1.181, 10.296], [0.797, 1.809, 9.373], [2.678, 2.076, 11.291], [5.944, 7.46, 7.888], [6.15, 8.318, 6.508], [4.305, 10.336, 11.498], [8.486, 10.035, 13.557], [10.402, 8.039, 9.226], [2.898, 0.352, 9.281], [8.635, 5.38, 7.623], [1.447, 2.0, 5.754], [7.381, 9.278, 10.362], [6.01, 2.124, 10.742], [7.254, 8.178, 11.544], [8.994, 5.804, 10.968], [1.376, 2.779, 10.573], [1.71, 0.561, 5.034], [4.226, 3.151, 9.203], [5.753, 8.199, 12.153], [3.375, 7.465, 5.992], [9.518, 6.581, 5.413], [9.231, 1.719, 11.702], [7.717, 8.217, 6.088], [4.154, 5.801, 9.401], [3.365, 7.484, 7.617], [2.111, 4.739, 6.137], [1.61, 8.594, 11.425], [8.258, 4.146, 8.599], [6.875, 0.624, 7.148], [3.033, 4.495, 7.433], [9.944, 7.774, 7.702], [7.066, 0.188, 13.689], [0.107, 2.651, 11.584], [5.924, 9.937, 6.6], [8.842, 2.826, 7.847], [9.836, 9.48, 9.674], [4.935, 7.755, 5.536], [0.576, 4.932, 6.636], [10.242, 9.147, 5.507], [3.089, 7.988, 11.916], [8.434, 10.258, 9.57], [5.768, 2.662, 9.289], [5.98, 1.523, 8.14], [9.834, 6.802, 10.041], [4.454, 8.708, 11.38], [8.854, 4.444, 10.084], [7.567, 6.626, 11.187], [1.67, 0.915, 8.364], [10.326, 1.927, 5.877], [8.086, 10.448, 7.993], [1.951, 4.184, 9.94], [0.651, 8.126, 12.597], [4.402, 0.598, 20.029], [2.286, 6.905, 15.124], [1.072, 4.371, 23.715], [3.057, 3.261, 14.674], [8.077, 5.816, 22.185], [9.342, 9.616, 14.867], [8.111, 5.456, 19.909], [9.878, 4.468, 19.578], [9.861, 0.577, 17.653], [8.12, 8.256, 18.562], [6.32, 1.98, 21.709], [9.804, 1.237, 19.56], [1.065, 1.928, 23.653], [6.121, 1.752, 18.202], [2.821, 3.224, 23.292], [1.075, 5.464, 20.058], [6.322, 3.23, 23.296], [1.127, 0.563, 20.087], [4.575, 9.622, 23.712], [0.838, 2.376, 16.9], [9.819, 7.223, 21.694], [2.798, 1.597, 19.514], [3.396, 9.363, 15.414], [1.437, 4.172, 16.312], [7.799, 1.86, 17.063], [3.914, 7.67, 16.406], [6.325, 9.95, 21.899], [8.078, 9.628, 23.71], [5.819, 4.534, 15.579], [2.825, 4.694, 21.9], [3.896, 1.507, 14.269], [9.014, 9.147, 16.931], [9.822, 9.95, 21.888], [4.713, 5.728, 20.058], [2.82, 1.973, 21.704], [4.179, 3.51, 16.303], [4.575, 0.565, 22.19], [9.825, 8.477, 23.278], [1.073, 0.562, 22.177], [9.814, 1.977, 21.698], [3.536, 3.456, 19.238], [4.715, 4.089, 13.845], [6.636, 2.469, 15.579], [8.073, 1.935, 23.661], [4.575, 5.813, 22.188], [8.583, 2.881, 18.986], [2.826, 8.476, 23.282], [6.335, 7.228, 21.703], [2.828, 7.222, 21.699], [2.827, 9.946, 21.891], [4.569, 4.374, 23.72], [2.528, 1.266, 17.55], [0.398, 8.291, 16.693], [1.074, 7.18, 23.647], [4.885, 8.912, 17.603], [0.943, 6.313, 16.555], [7.962, 6.334, 17.97], [8.085, 7.184, 23.66], [6.324, 4.701, 21.906], [7.572, 4.891, 14.508], [8.073, 0.569, 22.183], [1.074, 5.808, 22.181], [2.975, 5.321, 19.385], [4.568, 1.931, 23.666], [8.114, 0.402, 20.085], [4.58, 7.181, 23.658], [8.074, 4.379, 23.717], [9.824, 4.695, 21.896], [9.841, 5.583, 17.871], [6.33, 8.478, 23.288], [9.82, 3.224, 23.288], [1.076, 9.622, 23.702], [8.295, 2.656, 12.577], [8.461, 6.686, 14.216], [4.707, 0.765, 16.356], [9.446, 2.808, 16.261], [1.691, 4.174, 13.427], [1.226, 1.714, 15.028], [-0.147, 5.976, 14.848], [0.642, 2.884, 18.976], [8.246, 8.528, 12.8], [1.396, 9.869, 14.667], [6.259, 9.717, 19.28], [1.393, 6.205, 13.355], [6.107, 3.609, 19.584], [9.852, 3.604, 14.134], [7.41, -0.091, 16.84], [2.725, 6.474, 17.722], [6.682, 4.865, 17.522], [5.945, 2.154, 13.014], [5.243, 6.481, 15.684], [8.242, 7.34, 16.201]]}, "run_times": ["melt and quench of 2 cells with the learned potential PET-MAD, 64 runs (164 atoms): 2,238 to 6,788 s each on 4 vCPUs (AMD EPYC, Intel Xeon).", "r²SCAN relaxation, 128 runs (164 atoms): 142 to 1,430 s each on 16 vCPUs (AMD EPYC, Intel Xeon).", "HSE06 single point, 4 runs (164 atoms): 454 to 847 s each on 16 vCPUs (AMD EPYC, Intel Xeon)."]}